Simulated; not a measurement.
{"formula": "Na4Cu2S3", "space_group": "I4_1/a", "property": "orbital make-up of the electronic states", "method": {"name": "r²SCAN, with Löwdin's projections of the states", "program": "our DFT code", "known_error": "In our tests on 61 crystals, our DFT code and VASP agreed within 0.05 eV on a centre and 1 point on a share nine times in ten, but another choice of orbitals often changes a share by 10 to 60% of itself, and typically moves a centre by 0.1 eV, or by 0.3 for an early metal's d and 0.7 for a metal's p."}, "notes": ["Our DFT code projects the states on free atoms' orbitals, made orthogonal by Löwdin's method, and our own script averages over energy, so counts and shares are approximate.", "A shell's centre is the mean energy of the middle 80% of its filled states, over all its element's atoms, and its marks are the means around their 10% and 90% points. Its count includes its share of the bonds, so a formally empty shell has one too.", "Energies are from the valence-band top, and states are counted down to −12 eV, or −17 for S 3p. A shell may have gaps between its marks, so its centre is a mean and needn't be a level. Weight in a distant band can pull a mark far out, and the centre too.", "The shares of the highest filled and the lowest empty state are means over any states that are degenerate with them. Those within 0.3 eV can differ, since a flatter band nearby can outweigh that state.", "The remaining notes are on the crystal's structure and ground state.", "r²SCAN puts Cu's and Ag's filled d levels too high, so such a compound's gap is typically 0.6 to 1.1 eV too narrow, and can close."], "caution": "Some of these results are doubtful; see the notes after them.", "values": {"filled_shells": {"Cu 3d": {"electrons_per_atom": 9.7, "centre_eV": -1.41, "lower_mark_eV": -3.0, "upper_mark_eV": -0.4}, "S 3p": {"electrons_per_atom": 5.2, "centre_eV": -2.16, "lower_mark_eV": -3.9, "upper_mark_eV": -0.4}}, "shares_within_0.3_eV_of_the_valence_band_top_percent": {"Cu 3d": 51, "S 3p": 43, "the rest": 5}, "shares_within_0.3_eV_of_the_conduction_band_bottom_percent": {"S 3p": 9, "Cu 3d": 8, "the rest": 84}, "shares_of_the_highest_filled_state_percent": {"Cu 3d": 52, "S 3p": 42, "the rest": 6}, "shares_of_the_lowest_empty_state_percent": {"Cu 3d": 14, "S 3p": 6, "the rest": 80}}, "structure": {"origin_choice": 2, "cell": {"a": 9.443, "c": 36.339}, "sites": [["Na", "4a", 0, 0.25, 0.125], ["Na", "4b", 0, 0.25, 0.625], ["Na", "8e", 0, 0.25, 0.0324], ["Na", "8e", 0, 0.25, 0.3665], ["Na", "8e", 0, 0.25, 0.4619], ["Na", "16f", 0.205, 0.0041, 0.7108], ["Na", "16f", 0.2433, 0.0003, 0.8683], ["Cu", "16f", 0.1064, 0.0975, 0.5462], ["Cu", "16f", 0.1197, 0.4085, 0.9562], ["S", "16f", 0.0133, 0.486, 0.0824], ["S", "16f", 0.0169, 0.0124, 0.4136], ["S", "16f", 0.055, 0.4915, 0.7444]], "relaxed_in": "r²SCAN", "starting_structure": "a calculated one from the Materials Project"}, "ground_state": {"method": "r²SCAN", "program": "our DFT code", "energy_above_hull_meV_per_atom": 2, "magnetic_order": "none"}, "notes_on_the_results": {"notes": ["The rest of the states lies in shells that aren't named, such as most elements' outer s, or in no orbital, as between the atoms. At the conduction-band bottom it is so large that the named shells are a poor description. Most metals' empty p shells aren't projected on, so their neighbours' counts and shares take in part of that weight."]}, "run_times": {"this_property": ["Our DFT code, r²SCAN single point with density of states (72 atoms, 3×3×3 k-mesh, 6×6×6 k-mesh for the density of states): 6.6 min on 16 vCPUs (Intel Xeon)."]}}